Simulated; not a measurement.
{"formula": "NaBa2IO6", "space_group": "Fm-3m", "property": "elastic stiffness", "method": {"name": "r²SCAN, from the stresses under strains of about 1% with the atoms relaxed, at 0 K", "program": "dft", "known_error": "In our tests of r²SCAN on semiconductors and insulators without moments, the bulk modulus was typically 6% from the measured one (167 crystals), and the shear modulus 4%, mostly too high (57)."}, "notes": ["The constants are the independent ones, in Voigt's notation.", "The first three moduli are a polycrystal's, as Hill's means of Reuss's and Voigt's bounds, and they give the sound speeds and the Debye temperature. The hydrostatic bulk modulus is a single crystal's, in the limit of zero pressure. The minimum conductivity is Cahill's estimate of what vibrations alone would carry in the same solid fully disordered, at high temperature, and isn't the crystal's.", "An elastically stable crystal can still have unstable vibrations.", "The values leave out spin–orbit coupling.", "The remaining notes are on the crystal's structure and ground state.", "The gap in r²SCAN is typically 20 to 30% too narrow, by our tests."], "values": {"bulk_modulus_GPa": 87.7, "shear_modulus_GPa": 53.8, "young_modulus_GPa": 134, "poisson_ratio": 0.25, "elastically_stable": true, "elastic_constants_GPa": {"C11": 159, "C12": 51.9, "C44": 53.8}, "density_g_per_cm3": 5.95, "hydrostatic_bulk_modulus_GPa": 87.7, "bulk_modulus_bounds_GPa": [87.7, 87.7], "shear_modulus_bounds_GPa": [53.8, 53.8], "universal_anisotropy_index": 0.0, "bulk_over_shear_modulus": 1.63, "young_moduli_along_x_y_z_GPa": [134, 134, 134], "linear_compressibilities_along_x_y_z_per_TPa": [3.8, 3.8, 3.8], "longitudinal_sound_speed_km_per_s": 5.17, "transverse_sound_speed_km_per_s": 3.01, "mean_sound_speed_km_per_s": 3.34, "debye_temperature_K": 407, "minimum_lattice_thermal_conductivity_W_per_m_K": 1.0}, "structure": {"cell": {"a": 8.344}, "sites": [["Na", "4a", 0, 0, 0], ["Ba", "8c", 0.25, 0.25, 0.25], ["I", "4b", 0.5, 0.5, 0.5], ["O", "24e", 0.2744, 0, 0]], "relaxed_in": "r²SCAN", "starting_structure": "a calculated one from the Materials Project"}, "ground_state": {"method": "r²SCAN", "program": "dft", "energy_above_hull_meV_per_atom": 0, "magnetic_order": "none"}, "run_times": {"this_property": ["r²SCAN relaxation in a fixed cell for the elastic constants, 2 runs (10 atoms, 5×5×5 k-mesh, 4 steps): 18 to 20 s each on 4 vCPUs (AMD EPYC)."]}}